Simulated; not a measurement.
{"formula": "ScZr2TaO", "space_group": "P4/mmm", "property": "electric field gradients and quadrupole couplings", "method": {"name": "r²SCAN", "program": "dft", "known_error": "In our tests on 74 crystals, 83 quadrupole couplings of various elements lay typically 10% from the measured ones, and within 25% four times in five, though small ones can be far off."}, "notes": ["The gradients are for atoms at rest. Vzz is the tensor's principal value of largest size. A coupling is the size of eQVzz/h, for the isotope's tabulated quadrupole moment Q (Stone, IAEA, INDC(NDS)-0833, 2021).", "Spin–orbit coupling is left out, which can move the gradients at and beside Ta. In our tests it moved some heavy elements' by next to nothing, and Bi's in Bi₂Se₃ by over half."], "caution": "Some of these results are doubtful; see the notes after them.", "values": {"sites": {"Sc": {"Vzz_1e21_V_per_m2": -1.33, "asymmetry": 0.0, "Vzz_axis": "along c (towards a neighbouring O)", "isotope": "45Sc", "quadrupole_coupling_size_MHz": 7.05, "highest_NQR_line_MHz": 1.51}, "Zr": {"Vzz_1e21_V_per_m2": -2.72, "asymmetry": 0.26, "isotope": "91Zr", "quadrupole_coupling_size_MHz": 11.6, "highest_NQR_line_MHz": 3.43}, "Ta": {"Vzz_1e21_V_per_m2": 4.72, "asymmetry": 0.0, "isotope": "181Ta", "quadrupole_coupling_size_MHz": 362, "highest_NQR_line_MHz": 77.5}, "O": {"Vzz_1e21_V_per_m2": -2.06, "asymmetry": 0.0, "isotope": "17O", "quadrupole_coupling_size_MHz": 1.28, "highest_NQR_line_MHz": 0.383}}}, "structure": {"cell": {"a": 4.548, "c": 4.262}, "sites": [["Sc", "1a", 0, 0, 0], ["Zr", "2e", 0, 0.5, 0.5], ["Ta", "1c", 0.5, 0.5, 0], ["O", "1b", 0, 0, 0.5]], "relaxed_in": "r²SCAN", "starting_structure": "a calculated one from the Alexandria database"}, "ground_state": {"method": "r²SCAN", "program": "dft", "energy_above_hull_meV_per_atom": 132, "magnetic_order": "none"}, "notes_on_the_results": {"notes": ["At Zr, Ta and O, a coarser mesh of k-points may change the gradient by up to a quarter, or by 0.04 × 10²¹ V/m² where it is small."]}, "run_times": {"this_property": ["r²SCAN single point with electric field gradients, 2 runs (5 atoms): 10 s (1,960 k-points) and 20 s (4,212 k-points) on 4 vCPUs (AMD EPYC)."]}}